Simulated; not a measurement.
{"formula": "KBiF6", "space_group": "Ia-3", "property": "large polarons", "method": {"name": "r²SCAN, by Fröhlich's model and Feynman's solution of it, from the band masses, the Born charges and the vibrations at Γ", "program": "dft", "known_error": "In our tests on six simple semiconductors and halides, the electrons' coupling lay within 20% of the value that follows from measurements in five (listed by Devreese, arXiv:cond-mat/0004497) and was half of it in CuCl (whose measured phonon we took from memory), and holes, edges of d or f bands and compounds of Pb, Bi or Po weren't tested."}, "notes": ["Spin–orbit coupling is left out. Where an edge is made of the levels of Bi, other than s levels, it can change that carrier's mass severalfold, and the other values change with the mass.", "Masses are in electron masses, at the polar phonons' energy from each band edge, and α is the Fröhlich coupling. The model leaves out short-range forces, which can trap a carrier whatever its α.", "The remaining notes are on the crystal's structure and ground state.", "The gap of a halide in r²SCAN is typically 25 to 35% too narrow, by our tests."], "caution": "Some of these results are doubtful; see the notes after them.", "structure": {"cell": {"a": 10.32}, "sites": [["K", "8a", 0, 0, 0], ["Bi", "8b", 0.25, 0.25, 0.25], ["F", "48e", 0.1014, 0.14, 0.3093]], "relaxed_in": "r²SCAN", "starting_structure": "a calculated one from the Materials Project"}, "values": {"electron_frohlich_coupling": null, "electron_polaron_binding_meV": null, "electron_polaron_mass_m_e": null, "hole_frohlich_coupling": null, "hole_polaron_binding_meV": null, "hole_polaron_mass_m_e": null, "mean_longitudinal_polar_phonon_meV": null}, "ground_state": {"method": "r²SCAN", "program": "dft", "energy_above_hull_meV_per_atom": 0, "magnetic_order": "none"}, "notes_on_the_results": {"notes": ["A vibration at Γ is imaginary, at 27i cm⁻¹, so the crystal would distort. That vibration's kinetic energy is 42% K, 36% Bi and 22% F.", "ε∞ is 2.09. What follows is for the undistorted crystal, and leaves out any vibration that stays imaginary with the long wave's own field. By the others, 1/ε∞ − 1/ε₀, as a mean over directions, is 0.292. The longitudinal polar modes that screen most lie between 10 and 73 meV. One mean stands for them only roughly. Of all this, only ε∞ counts as a value.", "Electrons, at Γ: the conductivity mass is 1.4, and α uses ⟨√m⟩² = 1.4. Summed over the polar modes, α is 8.08, and with a mean phonon of 27 meV the length √(ħ/2mω) is 10.2 Å. The polaron is bound by 265 meV, and its mass is 45. The polaron's binding and mass are unsure, since so strongly coupled a carrier may well trap itself and hop, which a large polaron's model doesn't describe. None of these numbers for the electrons counts as a value, since the crystal would distort.", "Holes, at H: the conductivity mass is 11, and α uses ⟨√m⟩² = 9.5. Summed over the polar modes, α is 21.43, and with a mean phonon of 27 meV the length √(ħ/2mω) is 3.9 Å. The polaron is bound by 1390 meV, and its mass is 43000. The polaron's binding and mass are unsure, since so strongly coupled a carrier may well trap itself and hop, which a large polaron's model doesn't describe. None of these numbers for the holes counts as a value, since the crystal would distort."]}, "run_times": {"this_property": ["r²SCAN DFPT Γ-point phonons, permittivity and Born charges with their ground state (32 atoms, 3×3×3 k-mesh, further k-points of its own for the field's response): 88 s on 16 vCPUs (AMD EPYC).", "r²SCAN single point with band energies, 2 runs (32 atoms, 3×3×3 k-mesh, bands at 56 k-points): 20 to 21 s each on 16 vCPUs (AMD EPYC).", "Together these used 34 vCPU-minutes."]}}